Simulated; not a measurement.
{"formula": "TaV3Ga2C2", "space_group": "P3m1", "property": "magnetic ground state among collinear orders", "method": {"name": "r²SCAN", "program": "dft", "known_error": "On metals of V to Ni other than oxides and halides in our tests, it told rightly whether a magnet has a net moment or is an antiferromagnet in 82 of 96, made strong magnets' net moments 14% too large on average, and gave moments to 13 of 22 that have no magnetic order. Its competing phases and elements may have used any of our builds. Put on one zero, their energies agreed within 0.13 meV per atom in nine of ten, but about one magnetic run in fifty ended in another state."}, "notes": ["The moments are spins alone, and a site's is that within a sphere whose radius is about 0.4 of its atom's shortest bond.", "A label such as V3 counts that element's sites, in the structure's order.", "The values with spin–orbit coupling rest on a further run, with no atom moved and the spins started along c. All the others leave it out.", "Moments that are too large can reverse the polarisation's sign, as they do in iron.", "In our tests r²SCAN made most magnetic metals' net moments too large, a few by over half. A weak moment can be several times too large, and even a large one may not be real."], "caution": "Some of these results are doubtful; see the notes after them.", "values": {"magnetic_order": "ferromagnetic", "kind_of_order_is_decided_in_this_method": false, "net_moment_μB_per_formula_unit": 0.26, "magnetisation_T": 0.031, "site_moments_μB": {"V3": 0.2}, "spin_polarisation_at_fermi_level_percent": -1, "with_spin_orbit": {"sizes_of_spin_moments_μB": {"V": {"from": 0.0, "to": 0.28}}, "net_spin_moment_μB_per_formula_unit": 0.4}, "without_it_on_the_same_k_points": {"sizes_of_spin_moments_μB": {"V": {"from": 0.0, "to": 0.27}}, "net_spin_moment_μB_per_formula_unit": 0.39}, "list_of_orders": [{"order": "parallel spins (0.3 μB on V)", "energy_meV_per_magnetic_atom": 0}, {"order": "spins opposed in all of the V3–V3 pairs at 12.96 Å", "energy_meV_per_magnetic_atom": 1.0}, {"order": "no moments", "energy_meV_per_magnetic_atom": 1.8}]}, "structure": {"cell": {"a": 2.979, "c": 12.955}, "sites": [["Ta", "1a", 0, 0, 0], ["V", "1a", 0, 0, 0.3316], ["V", "1b", "1/3", "2/3", 0.4969], ["V", "1b", "1/3", "2/3", 0.8177], ["Ga", "1a", 0, 0, 0.6572], ["Ga", "1b", "1/3", "2/3", 0.1724], ["C", "1c", "2/3", "1/3", 0.4143], ["C", "1c", "2/3", "1/3", 0.8985]], "relaxed_in": "r²SCAN", "starting_structure": "a calculated one, made by putting other elements into a structure from the Materials Project or the Crystallography Open Database and relaxing it with the learned potential PET-OMat"}, "ground_state": {"method": "r²SCAN", "program": "dft", "energy_above_hull_meV_per_atom": 19}, "notes_on_the_results": {"notes": ["By their coarse meshes of k-points, the list's energies can be several meV off.", "The polarisation is averaged over about 0.1 eV, and is negative since it favours the minority spin.", "The magnetic order is undecided, since the lowest states are too close to rank with confidence. The values are for one of them. DFT often gives a metal weak moments that the real one lacks, so this one's may not be real.", "This is the lowest state found from six collinear starts. The list's distances and energies, per magnetic atom, are from rougher runs with fewer k-points, on the structure relaxed from parallel spins. With the full k-points, and relaxed only where that promised a gain, the best other state lies 0.6 meV per magnetic atom higher. The atoms that count as magnetic here are 1/3 of the V.", "Its states at the Fermi level have no value with spin–orbit coupling, since the ground state and the further runs with it and without it don't all have the same net moment, which may or may not be the coupling's doing."]}}